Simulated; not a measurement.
{"formula": "Cu9Fe9S16", "space_group": "P-42m", "property": "surface energy and work function", "of": {"face": "(1 1 0)", "terminations": ["half a plane of Cu2Fe2S4, with Cu2Fe2S4 at 1.82 Å and Cu3Fe3S4 at 3.72 Å beneath it as cut", "half a plane of Cu2Fe2S4, with Cu2Fe2S4 at 1.82 Å and Cu3Fe3S4 at 3.72 Å beneath it as cut"]}, "method": {"name": "r²SCAN on a slab", "program": "dft", "known_error": "In our r²SCAN tests on four faces of Fe and Ni, work functions were 0.25 to 1.0 eV too low, and Fe's mean surface energy matched measurement; other magnets' are untested."}, "notes": ["The slab was started in the crystal's magnetic order, and no other was tried at the face.", "The surface stress is rough: in our test on one face of a metal, it went from 0.8 to 1.9 N/m with the mesh and the thickness.", "The moments are sizes, for each element's outermost atoms, however deep those lie. Each is within a sphere whose radius is about 0.4 of its atom's shortest bond, so a change in that bond at the face changes the value by that alone.", "The cut leaves half of one plane on each side, and a face that ends in a whole plane can have very different values.", "The cut breaks 7.5 Cu–S (2.28 to 2.32 Å) and 5.0 Fe–S (2.26 Å) bonds per nm², for the two new faces together.", "The slab's two sides end in the same planes, but their atoms may lie differently, so its energy and stress are their means, and any pair of numbers has one for each.", "The slab is bare and stoichiometric. A learned potential (PET-OMat) chose its cut and starting positions, from which r²SCAN relaxed it, with its middle held. A reconstruction may have been missed, and no other thickness was tried.", "The remaining notes are on the crystal's structure and ground state.", "In square sheets of Fe in tetrahedra, r²SCAN gives moments that are too large, and often a gap. Real crystals with such sheets are mostly metals, with smaller moments or, as in FeSe and LiFeAs, no magnetic order.", "r²SCAN can give a metal moments that are too large, or that the real one lacks, and can choose the wrong order."], "caution": "Some of these results are doubtful; see the notes after them.", "structure": {"cell": {"a": 10.511, "c": 5.37}, "sites": [["Cu", "1a", 0, 0, 0], ["Cu", "4j", 0.2428, 0.5, 0.5], ["Cu", "4n", 0.2516, 0.2516, 0.0109], ["Fe", "1b", 0.5, 0.5, 0.5], ["Fe", "1c", 0, 0, 0.5], ["Fe", "1d", 0.5, 0.5, 0], ["Fe", "2e", 0.5, 0, 0], ["Fe", "4k", 0.2581, 0, 0.5], ["S", "4n", 0.1272, 0.1272, 0.7434], ["S", "4n", 0.3754, 0.3754, 0.7486], ["S", "8o", 0.1232, 0.3752, 0.2436]], "relaxed_in": "r²SCAN", "starting_structure": "a measured one from the Crystallography Open Database", "slab": {"atoms": 68, "thickness_A": 14.9, "surface_cell": {"a": 5.37, "b": 14.86, "gamma": 90.0}}}, "values": {"mean_surface_energy_J_per_m2": 0.72, "work_function_eV": [5.46, 5.46], "mean_tensile_surface_stress_averaged_over_directions_N_per_m": -0.3, "outer_atoms_move_out_from_slab_middle_A": [{"Cu": -0.24, "Fe": -1.59, "S": 0.05}, {"S": 0.09, "Fe": -1.65, "Cu": -0.21}], "moment_within_spheres_of_topmost_atoms_μB": [{"Fe": 2.88}, {"Fe": 2.96}], "their_moment_within_spheres_in_the_crystal_μB": [{"Fe": 3.38}, {"Fe": 3.37}]}, "ground_state": {"method": "r²SCAN", "program": "dft", "energy_above_hull_meV_per_atom": 32, "magnetic_order": "ferrimagnetic", "kind_of_order_is_decided_in_this_method": false}, "notes_on_the_results": {"notes": ["Relaxing forms new Fe–S bonds of 2.35 Å in place of severed ones.", "It moves Fe atoms by up to 2.5 Å, so the values are of a face that has rearranged, and may no longer end as it was cut.", "Another cut of this face gives 0.58 J/m², as the mean of its two sides.", "The remaining notes are on the crystal's structure and ground state.", "The magnetic order is undecided, since the lowest states are too close to rank with confidence.", "In its magnetic order, a distortion strains the crystal by up to 0.6% and shifts atoms by up to 0.03 Å, which is averaged out in the structure that is given."]}, "run_times": {"this_property": ["The learned potential PET-OMat, first guess at the structure, which DFT may not use (34 atoms): 9 s on 4 vCPUs (Intel Xeon).", "The learned potential PET-OMat, screening and relaxations of candidate slabs, 4 runs: from 68 s (at most 96 atoms, 1 face) to 3.3 min (at most 115 atoms, 5 faces) on 16 vCPUs, summing to 8.6 min.", "r²SCAN relaxation in a fixed cell, 4 runs (spin-polarised, cell with vacuum): from 2.7 min (34 atoms, 28 k-points, 6 steps) to 20 min (68 atoms, 21 k-points, 10 steps) on 16 vCPUs, summing to 47 min.", "r²SCAN single point, 7 runs (spin-polarised): from 2.5 min (34 atoms, 66 k-points, cell with vacuum) to 12 min (68 atoms, 44 k-points, cell with vacuum) on 16 vCPUs (AMD EPYC), summing to 53 min.", "r²SCAN single point with band energies (68 atoms, 36 k-points, bands at 14 k-points, spin-polarised, cell with vacuum): 12 min on 16 vCPUs (AMD EPYC).", "Together these used 32 vCPU-hours.", "These runs were for 4 cuts of its faces together."]}}